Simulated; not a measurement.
{"film": "amorphous In–Ga–Zn oxide (In:Ga:Zn = 4:1:1)", "defect": "an oxygen vacancy", "method": "Plane-wave PAW DFT in VASP 6.6.1, with the potentials In_d, Ga_d_GW, Zn, O and H, at 450 eV, in a periodic amorphous cell of about 72 metal atoms, made self-consistent at the one k-point (¼, ¼, ¼). Each run begins with a rough one in PBEsol, which in a charged cell gives a BRMIX warning, as it starts from neutral atoms. Every run is a single point at a structure that r²SCAN relaxed in our DFT code, in a cell that a learned potential had quenched. A defect's structure is a minimum from a search about one site. It needn't be the lowest there, nor its charge the stable one. The cell has one defect for about 100 O, and a uniform background cancels any charge. Its O are matched to the perfect film's by the least movement, which also names any vacant site, and a distance from the defect is from the nearest of that site and its H. r²SCAN and LAK are meta-GGAs, and HSE06 is a screened hybrid. A shift is a core electron's binding energy, as XPS sees it, less its element's mean in the perfect cell. An initial-state shift has no hole, and is that of the depth of r²SCAN's 1s level, for the metals too. A shift with the hole comes from the cost in total energy of taking an electron from one atom's O 1s, In 3d, Ga 2p or Zn 2p shell and out of the cell, while the valence electrons relax, without spin, and the atoms and the other core electrons are held. That cost less the 1s level's depth is set against its mean over eight O, or two atoms of that metal, drawn at random from the perfect cell, and the difference is added to the initial-state shift. A defect's cell is aligned with the perfect one on the levels of the half of the atoms that lie furthest from the defect. The atoms described are any hydroxyl's O, the nearest metal to any H on metal and, where electrons are trapped, the nearby metal or pair of metals whose spheres gain most s electrons in r²SCAN. Beside an H, those must also match the metals that hold the electrons in our DFT code. If that leaves no O or no metal, the most changed one is added, which is that within 4 Å whose 1s level the defect moves most, up or down. In, Ga and Zn count as bonded to O within 2.65, 2.35 and 2.5 Å, and to H within 2.45, 2.2 and 2.25, and H to O within 1.3.", "film's_making": "The film is modelled by 7 cubic, periodic and stoichiometric cells of 174 atoms, with no surface and no hydrogen of their own. A learned potential cooled each from a melt, at 10 K/ps from 1,900 to 700 K, at no pressure. 1 more of this film's cells was dropped for beginning to crystallise. r²SCAN relaxed the cells to zero pressure, though a cube keeps a shear stress of about 1 GPa, and aged them: it put a vacancy (neutral, and +2) or a proton at each O, or a hydride beside each metal atom, relaxed, undid that and relaxed again, and kept any form that was over 0.04 eV lower with no O–O or metal–metal bond. A wider search can still find lower ones. A sputtered or ALD film isn't made so, and its structure may differ.", "known_errors": "An initial-state shift can have the wrong sign beside a defect: in our first 450 or so defects, r²SCAN's hole added 0.4 to 1.0 eV at a hydroxyl, and took 0.3 to 1.0 eV from a metal with trapped electrons, 0.2 ± 0.1 from a hydride's metal and 0.1 ± 0.2 from an O beside a vacancy. Beside a charged defect that was alone, with no free carriers, the shifts would be roughly 0.2 eV higher for each positive charge and lower for each negative one, which can be 100% of them, and that isn't added. The few drawn atoms leave the zero of the shifts with a hole unsure by about 0.04 eV, or 8% of a shift of 0.5 eV. In five defects' cells, a cutoff of 600 eV or four k-points moved r²SCAN's shifts by at most 0.01 eV, or 2% of their mean size. Between gases, such shifts were within about 5% of those of PySCF with all electrons, though each metal had only two or three gases. No larger cell was tried, and no second code has repeated a film.", "lab_check": "Against hydroxyls' measured O 1s shifts in eight crystalline hydroxides and oxyhydroxides, r²SCAN's were 14% (0.16 eV) off on average, mostly too small, which passes our bar of 25%. LAK's and HSE06's were 12% off. In amorphous InGaZnO₄, ZnGa₂O₄ and ZnAl₂O₄, seven separations of O 1s from a metal's line, less the same in that metal's own oxide, were 92% (0.23 eV) off in r²SCAN, which misses that bar, though the sources themselves scatter by 0.1 to 0.3 eV. The shifts of metal–metal bonds in GaSe and InSe had the right sign and were 33% too small, but are too few for a test. No shift at a vacancy or a hydride was checked.", "series": "XPS shifts: oxygen vacancies in amorphous In–Ga–Zn oxide (In:Ga:Zn = 4:1:1)", "cell": {"name": "cell 1, site 98", "atoms_with_no_defect": "In48 Ga12 Zn12 O102", "side_Å": 13.16, "film's_density_g/cm³": 6.37}, "charge": "0", "metals_about_the_vacant_site_in_the_perfect_film": "In3", "atoms_within_4_Å_of_the_defect_or_described_below,_by_their_numbers_in_this_cell,_xyz_in_Å": "the vacant site: 0.00 0.00 0.00; In 19: 1.40 0.13 0.47; In 0: -0.21 -0.49 -1.81; O 98: -2.20 0.23 -1.12; O 119: 1.01 -0.52 2.42; O 78: 1.81 2.15 0.14; In 23: -2.49 1.16 0.83; O 142: -0.42 -2.98 0.71; O 167: -1.44 2.87 0.39; O 93: 1.70 -0.37 -2.80; O 123: -3.02 -0.90 1.34; O 81: 3.38 -0.63 0.16; O 164: -1.62 1.55 2.72; In 20: -1.63 -2.24 2.19; O 116: -0.88 -2.39 -2.48; In 46: 0.50 3.71 0.01; In 4: -0.20 0.55 3.83; In 7: -3.55 -1.38 -0.76", "about_this_form": ["This form is a minimum in r²SCAN, but not in HSE06. Relaxing it in HSE06 in our DFT code led to another structure, with a move of 0.8 Å. All values here, HSE06's included, are at r²SCAN's structure.", "In r²SCAN this form's highest filled level lies 0.3 to 0.7 eV under the conduction edge. "], "atoms": [{"line": "O 1s of atom 98", "is": "the most changed O within 4 Å", "neighbours_(and_how_many_O_each_metal_has)": "In at 2.14 Å (5 O), In at 2.18 Å (5 O), In at 2.22 Å (4 O), In at 2.23 Å (5 O)", "from_the_defect_Å": 2.48, "in_the_perfect_film": "In at 2.12 Å (5 O), In at 2.15 Å (5 O), In at 2.17 Å (5 O), In at 2.20 Å (5 O)", "moved_from_there_Å": 0.24, "initial-state_shift_in_r²SCAN_eV": 0.39, "of_which_the_change_from_the_perfect_film_eV": 0.24, "shift_with_the_hole_eV": {"r²SCAN": 0.09, "LAK": 0.08, "HSE06": 0.11}}, {"line": "In 3d of atom 19", "is": "a metal with a share of the trapped electrons", "neighbours": "O at 2.08, 2.10 and 2.15 Å; nearest metal In at 2.86 Å", "from_the_defect_Å": 1.48, "in_the_perfect_film": "O at 2.05, 2.06, 2.09, 2.11 and 2.31 Å; nearest metal In at 3.21 Å", "moved_from_there_Å": 0.69, "s_electrons_gained_in_r²SCAN": 0.12, "initial-state_shift_in_r²SCAN_eV": 0.14, "of_which_the_change_from_the_perfect_film_eV": 0.56, "shift_with_the_hole_eV": {"r²SCAN": -0.47, "LAK": -0.51, "HSE06": -0.5}}, {"line": "In 3d of atom 0", "is": "a metal with a share of the trapped electrons", "neighbours": "O at 2.12, 2.16, 2.22 and 2.35 Å; nearest metal In at 2.86 Å", "from_the_defect_Å": 1.89, "in_the_perfect_film": "O at 2.06, 2.09, 2.11, 2.20 and 2.24 Å; nearest metal In at 3.27 Å", "moved_from_there_Å": 0.22, "s_electrons_gained_in_r²SCAN": 0.1, "initial-state_shift_in_r²SCAN_eV": 0.43, "of_which_the_change_from_the_perfect_film_eV": 0.37, "shift_with_the_hole_eV": {"r²SCAN": -0.17, "LAK": -0.19, "HSE06": -0.21}}], "other_atoms_within_4_Å": {"columns": "the atom (and its neighbours), its distance from the defect in Å, its initial-state shift in r²SCAN, and the change in that from the perfect film, in eV", "rows": ["O 119 (In3) 2.68 -0.12 0.11", "O 78 (In3) 2.81 -0.36 -0.01", "In 23 (5 O) 2.87 0.23 0.37", "O 142 (In3) 3.10 0.11 0.05", "O 167 (In4) 3.24 -0.28 -0.07", "O 93 (In2Zn2) 3.29 0.00 -0.16", "O 123 (In4) 3.42 0.67 -0.05", "O 81 (In3Zn) 3.44 0.03 -0.06", "O 164 (In3) 3.52 -0.46 -0.06", "In 20 (4 O) 3.53 0.70 0.01", "O 116 (In3) 3.55 0.05 -0.03", "In 46 (5 O) 3.74 -0.41 -0.04", "In 4 (6 O) 3.87 -0.31 0.03", "In 7 (5 O) 3.89 0.40 0.06"]}, "initial-state_shifts_in_r²SCAN_of_the_cell's_101_O": {"mean_change_from_the_perfect_film_of_the_10_within_4_Å_eV": 0.0, "greatest_eV": {"here": 0.87, "at_the_same_sites_in_the_perfect_film": 0.9}, "number_over_+0.8_eV": {"here": 1, "at_the_same_sites_in_the_perfect_film": 1}}, "mean_seconds_for_one_hole_on_16_vCPUs,_with_the_last_two_starting_from_r²SCAN's_orbitals": {"the start in PBEsol": 266, "r²SCAN": 454, "LAK": 538, "HSE06": 2828}, "run_times": ["r²SCAN ground state, with core levels and field gradients, in VASP, 2 runs (173 to 174 atoms): 475 to 598 s each on 16 vCPUs (Intel Xeon).", "single points with a core hole in r²SCAN, then LAK, then HSE06, in VASP, 3 runs (173 atoms): 3,355 to 4,547 s each on 16 vCPUs (AMD EPYC, Intel Xeon).", "LAK ground state, with core levels and field gradients, in VASP (173 atoms): 672 s on 16 vCPUs (AMD EPYC).", "HSE06 ground state, with core levels and field gradients, in VASP (173 atoms): 3,551 s on 16 vCPUs (AMD EPYC)."]}